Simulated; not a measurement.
{"formula": "Ni14PdCu", "space_group": "Amm2", "property": "relaxed structure and formation energy", "method": {"name": "r²SCAN", "program": "dft", "known_error": "On magnetic metals in our tests, it missed measured formation enthalpies by 0.08 eV per atom and volumes by 2% on average. Its competing phases and elements may have used any of our builds. Put on one zero, their energies agreed within 0.13 meV per atom in nine of ten, but about one magnetic run in fifty ended in another state."}, "notes": ["A learned potential took the relaxation's first steps, and DFT finished it. No distortion of lower symmetry was looked for, except any that an order of spins or orbitals brings, so the crystal may be unstable against one.", "The hull is built from a list of measured and predicted phases of these elements, in the same method. Most of those were relaxed by a learned potential and then loosely by DFT, which in a few left the potential's cell as it was.", "In our tests the cohesive energies of 22 transition metals missed by 0.4 eV per atom on average, and a compound carries its elements' errors in proportion.", "The states at the Fermi level are averaged over about 0.1 eV.", "A label such as Ni1 counts that element's sites, in the structure's order.", "The formation energy is relative to ferromagnetic fcc Ni, fcc Pd (ferromagnetic in r²SCAN, unlike the real metal; the moments lower that metal by about 10 meV per Pd atom) and fcc Cu.", "Our list of phases has no other structure of this formula, so none was compared.", "r²SCAN can give a metal moments that are too large, or that the real one lacks, and can choose the wrong order."], "structure": {"cell": {"a": 8.152, "b": 4.978, "c": 8.636}, "sites": [["Ni", "2a", 0, 0, 0], ["Ni", "2a", 0, 0, 0.5003], ["Ni", "4c", 0.2451, 0, 0.1634], ["Ni", "4c", 0.2488, 0, 0.6652], ["Ni", "4d", 0, 0.2501, 0.7488], ["Ni", "4e", 0.5, 0.2489, 0.0824], ["Ni", "8f", 0.2432, 0.2471, 0.9169], ["Pd", "2b", 0.5, 0, 0.3324], ["Cu", "2b", 0.5, 0, 0.833]], "relaxed_in": "r²SCAN", "before_relaxation": {"source": "a calculated one from the Alexandria database", "space_group": "Amm2", "cell": {"a": 8.225, "b": 5.032, "c": 8.731}, "sites": [["Ni", "2a", 0, 0, 0], ["Ni", "2a", 0, 0, 0.5004], ["Ni", "4c", 0.245, 0, 0.1641], ["Ni", "4c", 0.2489, 0, 0.6656], ["Ni", "4d", 0, 0.2495, 0.7495], ["Ni", "4e", 0.5, 0.2489, 0.083], ["Ni", "8f", 0.2432, 0.2478, 0.9179], ["Pd", "2b", 0.5, 0, 0.3331], ["Cu", "2b", 0.5, 0, 0.8336]]}}, "values": {"formation_energy_eV_per_atom": 0.042, "energy_above_hull_meV_per_atom": 58, "cohesive_energy_eV_per_atom": 4.53, "band_gap_eV": 0.0, "states_at_fermi_level_per_eV_per_atom": 1.13, "unenhanced_sommerfeld_coefficient_mJ_per_K2_per_mol_of_atoms": 2.66, "density_g_per_cm3": 9.4, "volume_Å3_per_atom": 10.95, "magnetic_order": "ferromagnetic", "kind_of_order_is_decided_in_this_method": true, "net_moment_μB_per_formula_unit": 10.3, "dimensions_of_bonding": 3, "is_polar": true, "nearest_neighbours_Å": {"Ni–Ni": 2.44, "Ni–Cu": 2.48, "Ni–Pd": 2.49}, "neighbours": {"Ni1, Ni2 and Ni5": "12 Ni at 2.44 to 2.50 Å [anticuboctahedron]", "Ni3": "11 Ni at 2.45 to 2.53 Å and 1 Pd at 2.54 Å [cuboctahedron]", "Ni4": "11 Ni (1 at 2.48, 6 at 2.49 and 4 at 2.50 Å) and 1 Cu at 2.51 Å [cuboctahedron]", "Ni6": "8 Ni at 2.48 to 2.54 Å, 2 Cu at 2.48 and 2.50 Å and 2 Pd at 2.49 and 2.50 Å [anticuboctahedron]", "Ni7": "10 Ni at 2.44 to 2.54 Å, 1 Cu at 2.53 Å and 1 Pd at 2.55 Å [cuboctahedron]", "Pd": "10 Ni at 2.49 to 2.55 Å and 2 Cu at 2.49 Å [anticuboctahedron]", "Cu": "10 Ni at 2.48 to 2.53 Å and 2 Pd at 2.49 Å [anticuboctahedron]"}, "lowest_mixture_of_other_formulas": [{"formula": "Ni", "share_of_atoms": 0.875}, {"formula": "PdCu", "space_group": "Pm-3m", "share_of_atoms": 0.125, "formation_energy_eV_per_atom": -0.124, "structure_is_from": "the Materials Project"}], "energy_above_that_mixture_meV_per_atom": 58}, "run_times": {"relaxation_and_ground_state": ["The learned potential PET-OMat, first guess at the structure, which DFT may not use (16 atoms): 13 s on 4 vCPUs (AMD EPYC).", "r²SCAN single point, 2 runs (16 atoms): 46 s (256 k-points, light settings) and 51 s (48 k-points, spin-polarised) on 4 vCPUs (Intel Xeon).", "r²SCAN single point, 14 runs (16 atoms): from 35 s (256 k-points, spin-polarised, light settings) to 1.8 min (1,296 k-points, spin-polarised) on 16 vCPUs, summing to 16 min.", "r²SCAN relaxation, 2 runs (16 atoms, 256 k-points, 5 steps): 43 s and 80 s (spin-polarised) on 16 vCPUs (Intel Xeon).", "r²SCAN single point with band energies (16 atoms, 1,296 k-points, bands at 223 k-points, spin-polarised): 4.2 min on 16 vCPUs (Intel Xeon).", "Together these used 6.1 vCPU-hours."]}}